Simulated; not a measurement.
{"formula": "Bi2FeSnO6", "space_group": "P2_1/c", "property": "infrared spectrum", "method": {"name": "r²SCAN+U (U = 2.5 eV on Fe), from the harmonic vibrations at Γ and the Born charges, with those charges from Berry phases, and with the electronic permittivity in HSE06", "program": "dft", "known_error": "In our tests of r²SCAN on 200 measured infrared and Raman lines of 41 crystals, half of the frequencies were within 1.6% and nine in ten within 7%, soft ones worst, but no intensity was compared with a measurement; none of those tests was on a magnet."}, "notes": ["In our tests HSE06's electronic permittivity was 5% below the measured one in MnO, and 7 to 25% below PBEsol+U's in four oxides.", "By symmetry, the optical modes are 12Ag + 12Bg, seen in Raman spectra alone; and 17Au + 16Bu, seen in infrared spectra alone.", "Only a few kinds of bond are examined in naming a mode's motion, so it may also stretch others.", "The lines are at their harmonic, transverse frequencies. Stability away from Γ wasn't calculated. Intensities are areas, averaged over directions and for a mole of the formula as it's written. A relative one has the largest as 100, and is null where symmetry forbids the line. Brackets give the direction of the field that is absorbed. Only the main shares of the kinetic energy are given.", "The values leave out spin–orbit coupling.", "The remaining notes are on the crystal's structure and ground state.", "In our tests on oxides, the gap in r²SCAN with a U missed measured ones by 0.5 eV on average, and was about as often too wide as too narrow.", "With spin–orbit coupling a gap in r²SCAN+U is usually too narrow, so it needn't be nearer the real one than the gap without.", "r²SCAN+U can choose the wrong magnetic order, or give one to a crystal that really has none."], "caution": "Some of these results are doubtful; see the notes after them.", "values": {"infrared_active_lines": 33, "strongest_line_cm-1": 369, "its_intensity_km_per_mol": 1228, "total_intensity_km_per_mol": 9824, "highest_polar_longitudinal_frequency_cm-1": 616, "lines": [{"frequency_cm-1": 52, "symmetry": "Bu (⊥ b)", "relative_intensity": 97, "raman_active": false, "kinetic_energy": "O 52%, Bi 30%, Sn 16%"}, {"frequency_cm-1": 59, "symmetry": "Au (∥ b)", "relative_intensity": 1, "raman_active": false, "kinetic_energy": "Bi 97%"}, {"frequency_cm-1": 68, "symmetry": "Ag", "relative_intensity": null, "raman_active": true, "kinetic_energy": "Bi 86%"}, {"frequency_cm-1": 73, "symmetry": "Au (∥ b)", "relative_intensity": 0, "raman_active": false, "kinetic_energy": "Bi 71%, Sn 16%"}, {"frequency_cm-1": 77, "symmetry": "Bu (⊥ b)", "relative_intensity": 9, "raman_active": false, "kinetic_energy": "Bi 77%"}, {"frequency_cm-1": 77, "symmetry": "Bg", "relative_intensity": null, "raman_active": true, "kinetic_energy": "Bi 96%"}, {"frequency_cm-1": 79, "symmetry": "Ag", "relative_intensity": null, "raman_active": true, "kinetic_energy": "Bi 99%"}, {"frequency_cm-1": 109, "symmetry": "Ag", "relative_intensity": null, "raman_active": true, "kinetic_energy": "Bi 95%"}, {"frequency_cm-1": 110, "symmetry": "Bg", "relative_intensity": null, "raman_active": true, "kinetic_energy": "Bi 98%"}, {"frequency_cm-1": 127, "symmetry": "Bg", "relative_intensity": null, "raman_active": true, "kinetic_energy": "Bi 92%"}, {"frequency_cm-1": 131, "symmetry": "Au (∥ b)", "relative_intensity": 28, "raman_active": false, "kinetic_energy": "Sn 36%, O 27%, Bi 24%"}, {"frequency_cm-1": 138, "symmetry": "Bu (⊥ b)", "relative_intensity": 36, "raman_active": false, "kinetic_energy": "Fe 32%, O 26%, Bi 24%"}, {"frequency_cm-1": 139, "symmetry": "Au (∥ b)", "relative_intensity": 9, "raman_active": false, "kinetic_energy": "Fe 43%, O 24%, Sn 21%"}, {"frequency_cm-1": 139, "symmetry": "Bu (⊥ b)", "relative_intensity": 15, "raman_active": false, "kinetic_energy": "Sn 43%, Fe 30%, O 19%"}, {"frequency_cm-1": 146, "symmetry": "Au (∥ b)", "relative_intensity": 3, "raman_active": false, "kinetic_energy": "Sn 39%, Fe 38%, O 21%"}, {"frequency_cm-1": 174, "symmetry": "Au (∥ b)", "relative_intensity": 10, "raman_active": false, "kinetic_energy": "Fe 47%, O 26%, Sn 25%"}, {"frequency_cm-1": 174, "symmetry": "Bu (⊥ b)", "relative_intensity": 44, "raman_active": false, "kinetic_energy": "Fe 70%, O 23%"}, {"frequency_cm-1": 198, "symmetry": "Bu (⊥ b)", "relative_intensity": 17, "raman_active": false, "kinetic_energy": "Fe 36%, O 35%, Sn 19%"}, {"frequency_cm-1": 203, "symmetry": "Au (∥ b)", "relative_intensity": 28, "raman_active": false, "kinetic_energy": "Fe 53%, O 37%"}, {"frequency_cm-1": 212, "symmetry": "Au (∥ b)", "relative_intensity": 1, "raman_active": false, "kinetic_energy": "O 40%, Sn 30%, Fe 23%"}, {"frequency_cm-1": 212, "symmetry": "Bu (⊥ b)", "relative_intensity": 49, "raman_active": false, "kinetic_energy": "Fe 43%, O 26%, Sn 22%"}, {"frequency_cm-1": 216, "symmetry": "Bg", "relative_intensity": null, "raman_active": true, "kinetic_energy": "O 95%"}, {"frequency_cm-1": 226, "symmetry": "Ag", "relative_intensity": null, "raman_active": true, "kinetic_energy": "O 89%"}, {"frequency_cm-1": 226, "symmetry": "Bu (⊥ b)", "relative_intensity": 23, "raman_active": false, "kinetic_energy": "Sn 46%, O 43%"}, {"frequency_cm-1": 236, "symmetry": "Au (∥ b)", "relative_intensity": 0, "raman_active": false, "kinetic_energy": "Fe 39%, Sn 29%, O 24%"}, {"frequency_cm-1": 251, "symmetry": "Bg", "relative_intensity": null, "raman_active": true, "kinetic_energy": "O 100%"}, {"frequency_cm-1": 252, "symmetry": "Bu (⊥ b)", "relative_intensity": 8, "raman_active": false, "kinetic_energy": "O 59%, Sn 26%"}, {"frequency_cm-1": 259, "symmetry": "Bu (⊥ b)", "relative_intensity": 3, "raman_active": false, "kinetic_energy": "Fe 35%, O 33%, Sn 24%"}, {"frequency_cm-1": 259, "symmetry": "Ag", "relative_intensity": null, "raman_active": true, "kinetic_energy": "O 95%"}, {"frequency_cm-1": 260, "symmetry": "Au (∥ b)", "relative_intensity": 98, "raman_active": false, "kinetic_energy": "O 53%, Sn 33%"}, {"frequency_cm-1": 269, "symmetry": "Ag", "relative_intensity": null, "raman_active": true, "kinetic_energy": "O 99%"}, {"frequency_cm-1": 274, "symmetry": "Bg", "relative_intensity": null, "raman_active": true, "kinetic_energy": "O 96%"}, {"frequency_cm-1": 287, "symmetry": "Au (∥ b)", "relative_intensity": 5, "raman_active": false, "kinetic_energy": "O 80%"}, {"frequency_cm-1": 323, "symmetry": "Au (∥ b)", "relative_intensity": 4, "raman_active": false, "kinetic_energy": "O 83%"}, {"frequency_cm-1": 325, "symmetry": "Ag", "relative_intensity": null, "raman_active": true, "kinetic_energy": "O 100%"}, {"frequency_cm-1": 335, "symmetry": "Bg", "relative_intensity": null, "raman_active": true, "kinetic_energy": "O 99%"}, {"frequency_cm-1": 343, "symmetry": "Bu (⊥ b)", "relative_intensity": 85, "raman_active": false, "kinetic_energy": "O 85%"}, {"frequency_cm-1": 369, "symmetry": "Bu (⊥ b)", "relative_intensity": 100, "raman_active": false, "kinetic_energy": "O 89%"}, {"frequency_cm-1": 380, "symmetry": "Bg", "relative_intensity": null, "raman_active": true, "kinetic_energy": "O 99%"}, {"frequency_cm-1": 382, "symmetry": "Ag", "relative_intensity": null, "raman_active": true, "kinetic_energy": "O 99%"}, {"frequency_cm-1": 394, "symmetry": "Au (∥ b)", "relative_intensity": 7, "raman_active": false, "kinetic_energy": "O 96%"}, {"frequency_cm-1": 397, "symmetry": "Ag", "relative_intensity": null, "raman_active": true, "kinetic_energy": "O 99%"}, {"frequency_cm-1": 398, "symmetry": "Bg", "relative_intensity": null, "raman_active": true, "kinetic_energy": "O 99%", "motion": "stretches Sn–O and Fe–O"}, {"frequency_cm-1": 421, "symmetry": "Ag", "relative_intensity": null, "raman_active": true, "kinetic_energy": "O 100%", "motion": "stretches Sn–O"}, {"frequency_cm-1": 441, "symmetry": "Ag", "relative_intensity": null, "raman_active": true, "kinetic_energy": "O 100%", "motion": "stretches Sn–O"}, {"frequency_cm-1": 447, "symmetry": "Bu (⊥ b)", "relative_intensity": 14, "raman_active": false, "kinetic_energy": "O 92%"}, {"frequency_cm-1": 450, "symmetry": "Au (∥ b)", "relative_intensity": 3, "raman_active": false, "kinetic_energy": "O 93%", "motion": "stretches Fe–O"}, {"frequency_cm-1": 490, "symmetry": "Bg", "relative_intensity": null, "raman_active": true, "kinetic_energy": "O 100%"}, {"frequency_cm-1": 491, "symmetry": "Bu (⊥ b)", "relative_intensity": 12, "raman_active": false, "kinetic_energy": "O 93%", "motion": "stretches Sn–O"}, {"frequency_cm-1": 491, "symmetry": "Au (∥ b)", "relative_intensity": 11, "raman_active": false, "kinetic_energy": "O 91%", "motion": "stretches Sn–O"}, {"frequency_cm-1": 515, "symmetry": "Au (∥ b)", "relative_intensity": 26, "raman_active": false, "kinetic_energy": "O 91%", "motion": "stretches Sn–O"}, {"frequency_cm-1": 533, "symmetry": "Bu (⊥ b)", "relative_intensity": 25, "raman_active": false, "kinetic_energy": "O 95%", "motion": "stretches Sn–O and Fe–O"}, {"frequency_cm-1": 540, "symmetry": "Au (∥ b)", "relative_intensity": 17, "raman_active": false, "kinetic_energy": "O 94%", "motion": "stretches Sn–O"}, {"frequency_cm-1": 541, "symmetry": "Bg", "relative_intensity": null, "raman_active": true, "kinetic_energy": "O 99%", "motion": "stretches Sn–O and Fe–O"}, {"frequency_cm-1": 543, "symmetry": "Bu (⊥ b)", "relative_intensity": 10, "raman_active": false, "kinetic_energy": "O 97%", "motion": "stretches Sn–O"}, {"frequency_cm-1": 594, "symmetry": "Bg", "relative_intensity": null, "raman_active": true, "kinetic_energy": "O 99%", "motion": "stretches Sn–O"}, {"frequency_cm-1": 595, "symmetry": "Ag", "relative_intensity": null, "raman_active": true, "kinetic_energy": "O 100%", "motion": "stretches Sn–O and Fe–O"}]}, "structure": {"cell": {"a": 5.539, "b": 6.016, "c": 9.507, "beta": 124.6}, "sites": [["Bi", "4e", 0.2384, 0.0469, 0.7502], ["Fe", "2a", 0, 0, 0], ["Sn", "2d", 0.5, 0, 0.5], ["O", "4e", 0.1348, 0.1723, 0.453], ["O", "4e", 0.279, 0.7004, 0.4451], ["O", "4e", 0.3681, 0.0389, 0.2476]], "relaxed_in": "r²SCAN+U (U = 2.5 eV on Fe)", "starting_structure": "a calculated one from the Alexandria database"}, "ground_state": {"method": "r²SCAN+U", "program": "dft", "energy_above_hull_meV_per_atom": 63, "magnetic_order": "antiferromagnetic"}, "notes_on_the_results": {"notes": ["The second strongest line, at 260 cm⁻¹, is 98% as strong as the strongest, so a small error could make them change places.", "The Born charges, as means over directions and each element's atoms, are 4.79 for Bi, 2.44 for Fe, 4.22 for Sn and −2.71 for O. A line's dipole needn't follow from the mean Born charges, since their principal values run from −3.63 to −1.84 for O."]}, "run_times": {"this_property": ["r²SCAN+U finite-difference Γ-point phonons with their ground state (20 atoms, 60 k-points, spin-polarised): 39 min on 16 vCPUs (Intel Xeon).", "r²SCAN+U single point with Berry-phase polarisation, 31 runs (20 atoms, 120 k-points, spin-polarised): 16 s to 2.1 min each on 16 vCPUs, summing to 33 min.", "HSE06 single point (20 atoms, 24 k-points, spin-polarised): 9.9 min on 16 vCPUs (Intel Xeon).", "HSE06 DFPT permittivity and Born charges with their ground state (20 atoms, 24 k-points, further k-points of its own for the field's response, spin-polarised): 11 min on 32 vCPUs (Intel Xeon).", "Together these used 28 vCPU-hours."]}}